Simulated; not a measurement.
{"formula": "KBa4B3N6", "space_group": "Im-3m", "property": "electric field gradients and quadrupole couplings", "method": {"name": "r²SCAN", "program": "dft", "known_error": "In our tests on 74 crystals, 83 quadrupole couplings of various elements lay typically 10% from the measured ones, and within 25% four times in five, though small ones can be far off."}, "notes": ["The gradients are for atoms at rest. Vzz is the tensor's principal value of largest size. A coupling is the size of eQVzz/h, for the isotope's tabulated quadrupole moment Q (Stone, IAEA, INDC(NDS)-0833, 2021).", "The remaining notes are on the crystal's structure and ground state.", "The gap in r²SCAN is typically 20 to 30% too narrow, by our tests."], "values": {"sites": {"K": {"Vzz_1e21_V_per_m2": 0.0}, "Ba": {"Vzz_1e21_V_per_m2": -6.76, "asymmetry": 0.0, "isotope": "137Ba", "quadrupole_coupling_size_MHz": 38.5, "highest_NQR_line_MHz": 19.3}, "B": {"Vzz_1e21_V_per_m2": -3.55, "asymmetry": 0.0, "Vzz_axis": "along ⟨100⟩ (towards a neighbouring N)", "isotope": "11B", "quadrupole_coupling_size_MHz": 3.49, "highest_NQR_line_MHz": 1.74}, "N": {"Vzz_1e21_V_per_m2": -1.29, "asymmetry": 0.0, "isotope": "14N", "quadrupole_coupling_size_MHz": 0.637, "highest_NQR_line_MHz": 0.478}}}, "structure": {"cell": {"a": 8.049}, "sites": [["K", "2a", 0, 0, 0], ["Ba", "8c", 0.25, 0.25, 0.25], ["B", "6b", 0, 0.5, 0.5], ["N", "12e", 0.333, 0, 0]], "relaxed_in": "r²SCAN", "starting_structure": "a calculated one, made by putting other elements into a structure from the Materials Project or the Crystallography Open Database and relaxing it with the learned potential PET-OMat"}, "ground_state": {"method": "r²SCAN", "program": "dft", "energy_above_hull_meV_per_atom": 0, "magnetic_order": "none"}, "notes_on_the_results": {"notes": ["Among the atoms of B, Vzz lies along 3 different directions.", "By Löwdin's projections, B's p orbital along the axis of Vzz holds 0.81 electrons, and the two across it 0.68 each on average. These counts move charge from anions to cations, so they compare only between sites with like neighbours, and to about 0.03 electron. In our tests an imbalance of under 0.2 electron followed the gradient poorly."]}, "run_times": {"this_property": ["r²SCAN single point with electric field gradients (14 atoms, 6×6×6 k-mesh): 10 s on 4 vCPUs (Intel Xeon).", "r²SCAN single point (14 atoms, 6×6×6 k-mesh): 12 s on 4 vCPUs (Intel Xeon).", "Together these used 88 vCPU-seconds."]}}